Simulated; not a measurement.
{"formula": "C10H4S4", "space_group": "C222_1", "property": "spin–orbit splittings at the band edges", "method": {"name": "r²SCAN with spin–orbit coupling", "program": "dft", "known_error": "In our tests on 11 semiconductors with no atom heavier than tellurium, r²SCAN's split-off energies were typically 5% under the measured ones (in Carrier and Wei, arXiv:cond-mat/0403409), while its gaps are usually too narrow, and its spin splittings have had only one test against measurement (Sakano et al., arXiv:1205.3005)."}, "notes": ["The bands, and so the gap, were made self-consistent with spin–orbit coupling, with no atom moved.", "Coordinates of k are in the reciprocal axes of the conventional cell.", "The remaining notes are on the crystal's structure and ground state.", "In a crystal of molecules, the gap in r²SCAN+rVV10 was typically 35 to 45% narrower than by G₀W₀ in our tests."], "structure": {"cell": {"a": 4.732, "b": 13.758, "c": 14.312}, "sites": [["C", "4b", 0, 0.0109, 0.25], ["C", "4b", 0, 0.1118, 0.25], ["C", "8c", 0.0153, 0.2655, 0.5819], ["C", "8c", 0.1897, 0.1491, 0.1812], ["C", "8c", 0.1821, 0.426, 0.6313], ["C", "8c", 0.2122, 0.2583, 0.6513], ["H", "8c", 0.095, 0.208, 0.954], ["H", "8c", 0.2154, 0.3104, 0.1795], ["S", "8c", 0.0555, 0.3844, 0.9499], ["S", "8c", 0.2127, 0.041, 0.835]], "relaxed_in": "r²SCAN+rVV10", "starting_structure": "a measured one from the Crystallography Open Database"}, "values": {"r²SCAN_gap_without_the_coupling_eV": 3.31, "r²SCAN_gap_with_the_coupling_eV": 3.31, "valence_top_at": "near k = (0.5, 0, 0)", "conduction_bottom_at": "near k = (0.5, 0, 0)", "valence_spin_splitting_meV": 1, "conduction_spin_splitting_meV": 1}, "ground_state": {"method": "r²SCAN+rVV10", "program": "dft", "energy_above_hull_meV_per_atom": 250, "magnetic_order": "none"}, "notes_on_the_results": {"notes": ["Without the coupling, neither edge is a threefold level that lies clear of the other bands, so no split-off energy is given.", "Spins at the valence edge: the band's two branches lie within 1 meV of each other. The edge is a valley away from the k-points at which time reversal makes them meet, so it has no linear coefficient.", "Spins at the conduction edge: the band's two branches lie 1.1 meV apart. The edge is a valley away from the k-points at which time reversal makes them meet, so it has no linear coefficient."]}, "run_times": {"this_property": ["r²SCAN single point (36 atoms, 24 k-points): 18 s on 4 vCPUs (AMD EPYC).", "r²SCAN single point (36 atoms, 80 k-points): 15 s on 16 vCPUs (Intel Xeon).", "r²SCAN single point with band energies, 3 runs (36 atoms, 24 k-points): from 14 s (bands at 24 k-points) to 17 s (bands at 46 k-points) on 16 vCPUs, summing to 47 s.", "r²SCAN+SOC single point with band energies (36 atoms, 24 k-points, with a search for the band edges over many further k-points): 81 s on 16 vCPUs (AMD EPYC).", "Together these used 39 vCPU-minutes."]}}